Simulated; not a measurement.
{"formula": "In3GaF6", "space_group": "Fmmm", "property": "dielectric response", "method": {"name": "r²SCAN perturbation theory, at 0 K", "program": "dft", "known_error": "In our tests against measurements, in r²SCAN, electronic permittivities of main-group and closed-shell compounds were typically 4% too high (65 crystals)."}, "notes": ["In our tests on crystals that have gaps under 1.5 eV and no Pb or Bi, the electronic permittivity was up to 40% off.", "The indices and the reflectance, at normal incidence, hold well below the gap and above the vibrations, and the polarisability is by Clausius and Mossotti's relation. A single permittivity is a mean over directions, and the single index and the reflectance follow from the mean electronic permittivity. The principal indices are listed lowest first, and the birefringence is their spread.", "Tensors have x along a and y in the plane of a and b, and a Born tensor is that of the atom at its site's listed position, with a row for each direction of the field. An element's sites are numbered in the structure's order.", "The listed frequencies are harmonic, at Γ and transverse, with each degenerate set given once, and a negative one is imaginary. Stability away from Γ wasn't calculated.", "The remaining notes are on the crystal's structure and ground state.", "The gap of a halide in r²SCAN is typically 25 to 35% too narrow, by our tests."], "caution": "Some of these results are doubtful; see the notes after them.", "values": {"static_permittivity": null, "electronic_permittivity": 4.86, "ionic_permittivity": null, "refractive_index": 2.21, "principal_refractive_indices": [1.973, 1.995, 2.592], "birefringence": 0.619, "reflectance_below_the_gap": 0.141, "electronic_polarisability_Å3_per_formula_unit": 23.9, "static_permittivity_tensor": null, "electronic_permittivity_tensor": [[6.72, 0, 0], [0, 3.89, 0], [0, 0, 3.98]], "born_charges_e": [{"site": "In1", "mean": 1.85, "tensor": [[2.44, 0, 0], [0, 2.18, 0], [0, 0, 0.93]]}, {"site": "In2", "mean": 1.77, "tensor": [[0.51, 0, 0], [0, 2.75, 0], [0, 0, 2.04]]}, {"site": "Ga", "mean": 3.51, "tensor": [[3.93, 0, 0], [0, 3.42, 0], [0, 0, 3.19]]}, {"site": "F1", "mean": -1.58, "tensor": [[-1.15, 0, 0], [0, -2.28, 0], [0, 0, -1.31]]}, {"site": "F2", "mean": -1.43, "tensor": [[-1.27, 0, 0.32], [0, -1.63, 0], [-0.01, 0, -1.4]]}], "infrared_active_frequencies_cm-1": [-61, -46, -33, 33, 54, 62, 108, 133, 249, 255, 258, 431, 440, 440], "permittivity_that_each_adds": null, "other_optical_frequencies_cm-1": [-38, -17, 49, 54, 66, 87, 206, 223, 236, 254, 343, 361, 517], "highest_polar_longitudinal_frequency_cm-1": 497}, "structure": {"cell": {"a": 7.45, "b": 8.954, "c": 10.651}, "sites": [["In", "4a", 0, 0, 0], ["In", "8f", 0.25, 0.25, 0.25], ["Ga", "4b", 0, 0, 0.5], ["F", "8h", 0, 0.2887, 0], ["F", "16n", 0.1813, 0, 0.3739]], "relaxed_in": "r²SCAN", "starting_structure": "a calculated one from the Alexandria database"}, "ground_state": {"method": "r²SCAN", "program": "dft", "energy_above_hull_meV_per_atom": 96, "magnetic_order": "none"}, "notes_on_the_results": {"notes": ["The least direct gap is only 1.38 eV in r²SCAN, whose gaps are usually too narrow, so the electronic permittivity and the figures that grow with it may be too large. In our tests r²SCAN's ε∞ was 7% above measurement in GaAs, but 29% in Cu₂O, whose band edge has d states.", "The static permittivity is too unsure to count as a result. A vibration at Γ is imaginary, at 61i cm⁻¹, so in r²SCAN the crystal would distort, unless zero-point motion or heat holds it. The ions' response holds only at a minimum. Moving the atoms along the vibration at 61i cm⁻¹ would lower the space group to Fmm2. From the electrons and the real vibrations alone, the static permittivity would be 20.6 along a, 11.0 along b and 12.2 along c, with a mean of 14.6. That leaves out a polar vibration that came out imaginary or at zero, so a real crystal's value may be far higher for a field along that vibration's dipole.", "The lowest optical vibration's kinetic energy is 45% F, 41% In and 13% Ga, and the highest one's 100% F.", "By site, the lowest vibration's kinetic energy is 41% In2, 35% F2, 13% Ga and 11% F1.", "The structure's symmetry forbids piezoelectricity."]}, "run_times": {"this_property": ["r²SCAN DFPT Γ-point phonons, permittivity and Born charges with their ground state (10 atoms, 144 k-points, further k-points of its own for the field's response): 87 s on 16 vCPUs (Intel Xeon)."]}}